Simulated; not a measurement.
{"film": "phosphosilicate glass with one P to eight Si", "guest": "Ba", "method": "Plane-wave PAW DFT in our DFT code, at Γ, in fixed periodic cells with one added atom of the guest. Many starts were proposed by a learned potential, and r²SCAN found every structure here, with a cutoff of 330 eV, coarse grids and a held total spin. Energies are single points at those structures, with a free spin and the program's search for lower electronic states, in r²SCAN, r²SCAN+rVV10 and PBEsol at 570 eV, and in HSE06 and DD-PBE0 at 510 eV. (The cutoffs are smooth, and the program's warnings quote their upper ends, 10% higher.) Another method may prefer another site, spin or path than r²SCAN's. DD-PBE0 is PBE0 with 1/ε∞ of exact exchange, here 0.46. A full shell with a wide gap was tested for a magnetic state only in r²SCAN. There is no spin–orbit coupling, and no thermal or zero-point term. A cell's highest filled and lowest empty Kohn–Sham levels are given where they lie at the guest, shifted for its images, which can put them outside the gap.", "cells": "The film is modelled by 5 periodic cells, with no surface, which were chosen from 12 for a low energy and a wide gap. Each was built from chosen groups, with no dangling bond, by Wooten, Winer and Weaire's bond switching on our own rough springs, at a chosen 2.2 g/cm³, so its chemistry is assumed, and a deposited film has more defects. The learned potential PET-MAD-S 1.6 then relaxed each, with or without a brief anneal, and kept whichever of 50 or more local disturbances lowered it, and r²SCAN+rVV10 relaxed it to zero stress. This record uses 3 of them.", "check_against_measurements": "We found no measured energy of solution or charge level to check these against. Ten ions' bonds in silica, two silicate glasses and As₂Se₃ were a mean of 3.7% from those in X-ray absorption, and mostly too long, which missed our mark of 3%. The measured ions have compensating charges nearby, which these lack, and six are in a glass of another composition.", "known_errors": "Cells scatter by a median 0.14 eV, and in 10 trials another seed's first search moved the stablest energy by a mean of 0.15 eV (each about 6% of a typical one), and at worst by 0.65 eV. In cells four times as large, 9 energies at charge +1 moved by a mean of 0.02 eV (about 1%), 16 at +2 by 0.10 eV (2%), and 10 at higher charges by 0.25 eV (5%), and at worst by 0.53 eV. About a tenth of charged sites have a potential that is centred away from the guest, and can be further off. VASP's r²SCAN, at the same structures, differed from 21 energies of solution by a mean of 0.04 eV (1.5%). A search twice as hard found a site over 0.1 eV lower for 16 of 81 charges, and ended that much higher for 3. Real films have rarer and deeper sites, and other defects, than a few small cells do, and their density may differ.", "film_alone": {"atoms_in_a_cell": {"Si": 32, "P": 4, "O": 74}, "density_g_per_cm3": 2.31, "r²SCAN_permittivity_at_Γ_as_a_median_of_three_cells": {"static": 4.0, "optical": 2.19}, "gap_at_Γ_eV": {"r²SCAN": 6.0, "r²SCAN+rVV10": 5.88, "PBEsol": 5.3, "HSE06": 7.1, "DD-PBE0": 10.04}}, "definitions": "An energy of solution is that of moving one atom from its own crystal (bcc Ba, relaxed in each semilocal method on a dense mesh), or from the vacuum, to the lowest site found in a cell. Any electrons go to or from the middle of that method's gap. A real contact sets another Fermi level, and each eV higher adds the charge × 1 eV, so a negative energy needn't mean that the metal dissolves. A charge is the whole cell's, and needn't be the guest's oxidation state. Its images are corrected by Kumagai and Oba's scheme. Charges from 0 to +2 were tried. A learned potential relaxed over 100 starts in a cell, in its voids and its bonds, and at each charge r²SCAN relaxed the lowest few and some others. In cell 3 r²SCAN also started from low sites found there for Sr. The guest replaces no atom, so a slow reaction with the film could end lower. A charge has values only if r²SCAN leaves no loose electron, hole or spin in the film in at least half of the cells, though the film's own bonds may take up or give a pair of electrons. A level under 0 or over the gap lies in a band. Two of the film's atoms count as bonded up to 0.33 Å over their covalent radii's sum, unless both are Si, Ge, B or P and they share two or more N, O or C neighbours. A bond is listed as broken or made only if their distance also changes by over 0.5 Å, and a metal's contacts with metals, Si or Ge aren't listed.", "stablest_charge_at_mid-gap": {"r²SCAN": "+2", "r²SCAN+rVV10": "+2", "PBEsol": "+2", "HSE06": "+2", "DD-PBE0": "+2"}, "its_mean_energy_of_solution_eV": {"from_its_crystal": {"r²SCAN": -3.11, "r²SCAN+rVV10": -3.44, "PBEsol": -2.82}, "from_the_free_atom": {"r²SCAN": -5.12, "r²SCAN+rVV10": -5.64, "PBEsol": -4.94, "HSE06": -5.15, "DD-PBE0": -6.01}}, "references'_moments_μB": {"an_atom_of_its_crystal": {"r²SCAN": 0.0, "r²SCAN+rVV10": 0.1, "PBEsol": 0.0}}, "mean_charge_levels_over_the_valence_edge_eV": {"r²SCAN": {"+2/0": 3.01}, "r²SCAN+rVV10": {"+2/0": 2.99}, "PBEsol": {"+2/0": 2.65}, "HSE06": {"+2/0": 3.93}, "DD-PBE0": {"+2/0": 5.85}}, "methods_agree_on": {"the_stablest_charge": true, "the_sign_from_its_crystal": true, "the_sign_from_the_free_atom": true}, "by_charge": {"0": {"mean_from_its_crystal_eV": {"r²SCAN": -3.08, "r²SCAN+rVV10": -3.35, "PBEsol": -2.82}, "mean_from_the_free_atom_eV": {"r²SCAN": -5.1, "r²SCAN+rVV10": -5.54, "PBEsol": -4.94, "HSE06": -4.39, "DD-PBE0": -4.34}, "r²SCAN_lowest_sites": {"cell 1": {"from_its_crystal_eV": -3.13, "film's_bonds_changed": {"broken": {"P–O": 1}}, "neighbours_Å": "O 2.49, O 2.62, O 2.68, O 2.89, O 2.96, O 2.97, O 3.00, O 3.18", "guest's_Bader_charge_e": 1.68, "cell's_moment_μB": 0, "highest_filled_level": {"over_the_film's_valence_edge_eV": 1.5, "share_on_the_guest": 0.02}, "atoms_within_3.6_Å_of_the_guest_xyz": "O 1.74 0.67 -1.64; O -1.15 1.34 -1.95; O 2.08 -1.33 1.04; O -1.21 -1.04 -2.41; O -0.45 2.86 0.62; O 1.54 -1.81 -1.79; O -2.87 -0.49 0.71; O -1.85 1.37 2.20; P -1.32 0.41 -3.10; P 2.55 -0.49 -2.21; Si -0.80 2.61 2.19; O 0.50 2.00 2.92"}, "cell 2": {"from_its_crystal_eV": -2.05, "film's_bonds_changed": {"broken": {"P–O": 1}}, "neighbours_Å": "O 2.45, O 2.47, O 2.70, O 2.92, O 3.02, O 3.20", "guest's_Bader_charge_e": 1.67, "cell's_moment_μB": 0, "highest_filled_level": {"over_the_film's_valence_edge_eV": 2.03, "share_on_the_guest": 0.02}, "atoms_within_3.6_Å_of_the_guest_xyz": "O -0.40 -0.79 -2.28; O 1.89 -1.60 0.08; O -1.32 -2.30 -0.51; O 2.04 2.08 0.00; O -0.25 3.00 -0.25; O 2.68 0.23 1.74; P -0.92 -2.23 -2.23; Si 2.76 -1.42 1.35; O -2.53 2.35 0.77"}, "cell 3": {"from_its_crystal_eV": -4.08, "film's_bonds_changed": {"broken": {"Si–O": 3, "P–O": 1}, "made": {"Si–O": 4}}, "neighbours_Å": "O 2.64, O 2.64, O 2.68, O 2.78, O 2.80, O 2.90, O 2.91, O 3.36, O 3.36", "guest's_Bader_charge_e": 1.7, "cell's_moment_μB": 0, "atoms_within_3.6_Å_of_the_guest_xyz": "O -0.66 0.65 2.47; O 0.12 0.03 -2.64; O 2.42 0.39 -1.08; O -0.12 -2.22 -1.67; O 0.24 2.78 -0.29; O -0.35 -2.76 0.82; O 2.03 1.53 1.42; O -2.03 2.41 -1.18; O 2.06 -0.78 2.54; P -0.04 -1.39 -3.08; Si 1.48 2.94 0.78; Si 0.31 -3.34 -0.58"}}}, "+2": {"mean_from_its_crystal_eV": {"r²SCAN": -3.11, "r²SCAN+rVV10": -3.44, "PBEsol": -2.82}, "mean_from_the_free_atom_eV": {"r²SCAN": -5.12, "r²SCAN+rVV10": -5.64, "PBEsol": -4.94, "HSE06": -5.15, "DD-PBE0": -6.01}, "r²SCAN_lowest_sites": {"cell 1": {"from_its_crystal_eV": -3.02, "charge_correction_in_that_eV": 1.74, "film's_bonds_changed": "none", "neighbours_Å": "O 2.46, O 2.79, O 2.83, O 2.89, O 2.90, O 2.94, O 3.18, O 3.23, O 3.26", "guest's_Bader_charge_e": 1.72, "cell's_moment_μB": 0, "atoms_within_3.6_Å_of_the_guest_xyz": "O 0.96 2.13 -0.75; O -0.96 -2.47 0.88; O 2.50 -1.28 0.32; O -1.34 -2.03 -1.57; O 2.03 0.55 2.00; O -1.94 -0.52 2.15; O -0.62 -0.04 -3.12; O -1.93 1.95 1.70; O -3.24 0.38 0.00; Si -2.92 0.65 1.59; Si -1.41 -2.07 2.40; Si -1.45 -3.24 -0.45"}, "cell 2": {"from_its_crystal_eV": -3.12, "charge_correction_in_that_eV": 1.71, "film's_bonds_changed": "none", "neighbours_Å": "O 2.61, O 2.72, O 2.82, O 2.87, O 2.89, O 2.99, O 3.04, O 3.30, O 3.30, O 3.33, O 3.37", "guest's_Bader_charge_e": 1.73, "cell's_moment_μB": 0, "atoms_within_3.6_Å_of_the_guest_xyz": "O 1.15 -2.32 -0.34; O -0.10 -0.66 -2.63; O -2.29 -1.37 0.91; O 2.31 1.53 -0.76; O 0.80 0.20 2.77; O -1.24 2.72 -0.07; O -0.27 -2.02 2.26; O -2.99 1.13 0.81; O 0.20 2.59 2.04; O -2.43 0.34 -2.25; O 3.26 -0.21 0.82; Si 0.97 -1.40 3.07; Si -1.63 -2.65 1.72"}, "cell 3": {"from_its_crystal_eV": -3.18, "charge_correction_in_that_eV": 1.79, "film's_bonds_changed": "none", "neighbours_Å": "O 2.58, O 2.68, O 2.83, O 2.88, O 2.97, O 3.02, O 3.05", "guest's_Bader_charge_e": 1.74, "cell's_moment_μB": 0, "atoms_within_3.6_Å_of_the_guest_xyz": "O -0.28 0.55 2.50; O 1.00 -0.61 -2.41; O -1.39 2.17 -1.17; O 0.02 -2.84 0.47; O 2.31 1.42 1.19; O -2.22 -1.79 1.00; O 0.76 2.95 -0.19; Si 1.63 2.90 1.18; P 0.39 -1.79 -3.05; O 2.32 -0.80 2.60"}}}}, "charges_with_no_value": {"+1": "In r²SCAN an electron lies in the film, away from the guest, in most or all of the cells."}, "run_times": ["the guest's starting places, by geometry alone, 3 runs: 10 to 11 s each on 4 vCPUs (AMD EPYC 9755).", "relaxations with a learned potential, and not DFT, 18 runs (111 atoms): 4 to 37 s each on one shared H100.", "relaxations at each charge, in r²SCAN at the searches' cutoff, in our DFT code, 3 runs (111 atoms): 41 to 99 s each on one H100.", "single points in r²SCAN, then r²SCAN+rVV10, then PBEsol, with the search for lower states, in our DFT code, 9 runs (110 to 111 atoms): 50 to 122 s each on 8 vCPUs (AMD EPYC, AMD EPYC 9755).", "single points in HSE06, then DD-PBE0, with the search for lower states, in our DFT code, 3 runs (110 atoms): 14 to 17 s each on one H200.", "relaxations of the film with the guest taken out, in r²SCAN at the searches' cutoff, in our DFT code, 4 runs (110 atoms): 199 to 508 s each on 4 vCPUs (AMD EPYC 9755).", "single points in r²SCAN, with the search for lower states, in our DFT code, 2 runs (110 atoms): 70 to 99 s each on 8 vCPUs (AMD EPYC 9755).", "single points in HSE06, then DD-PBE0, with the search for lower states, in our DFT code, 6 runs (111 atoms): 14 to 19 s each on one H100.", "relaxations at each charge, in r²SCAN at the searches' cutoff, in our DFT code, 2 runs (111 atoms): 54 to 74 s each on 4 vCPUs (AMD EPYC).", "the free atom in r²SCAN, in our DFT code (1 atoms): 441 s on 8 vCPUs (AMD EPYC).", "the free atom in r²SCAN+rVV10, in our DFT code (1 atoms): 303 s on 8 vCPUs (AMD EPYC).", "the free atom in PBEsol, in our DFT code (1 atoms): 15 s on 8 vCPUs (AMD EPYC).", "the free atom in HSE06, in our DFT code (1 atoms): 33 s on 8 vCPUs (AMD EPYC).", "the free atom in DD-PBE0, in our DFT code (1 atoms): 110 s on 8 vCPUs (AMD EPYC 9755).", "the guest's own crystal, relaxed in r²SCAN, in our DFT code (1 atoms): 53 s on 8 vCPUs (AMD EPYC).", "the guest's own crystal, relaxed in r²SCAN+rVV10, in our DFT code (1 atoms): 241 s on 8 vCPUs (AMD EPYC).", "the guest's own crystal, relaxed in PBEsol, in our DFT code (1 atoms): 17 s on 8 vCPUs (AMD EPYC)."]}